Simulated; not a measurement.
{"formula": "Ag2Au2Zn7", "space_group": "Imm2", "property": "plasma frequency and Fermi velocity", "method": {"name": "r²SCAN", "program": "The DFT code and BoltzTraP2 26.3.1", "known_error": "In our tests on 28 metals, its plasma frequencies missed the measured ones by 13% in the median and were mostly too high, most of all in the magnets Fe and FeSn, at 1.7 and 2.6 times the measured."}, "notes": ["BoltzTraP2 interpolated the bands from 1408 irreducible k-points. The sums over the Fermi surface are at 300 K, without spin–orbit coupling. The plasma frequency is Drude's, unscreened. All electrons are taken to have one mean free path λ, which isn't calculated. Correlations that make electrons heavier are left out."], "caution": "The crystal's structure or ground state is in some doubt; see the notes after the results.", "structure": {"cell": {"a": 4.379, "b": 10.758, "c": 7.312}, "sites": [["Ag", "2a", 0, 0, 0], ["Ag", "2b", 0, 0.5, 0.2526], ["Au", "4d", 0, 0.2264, 0.2685], ["Zn", "2a", 0, 0, 0.375], ["Zn", "4d", 0, 0.1364, 0.6756], ["Zn", "4d", 0, 0.3704, 0.5839], ["Zn", "4d", 0, 0.3447, 0.9509]], "relaxed_in": "r²SCAN", "starting_structure": "a calculated one from the Alexandria database"}, "values": {"plasma_frequency_eV": 6.68, "rms_fermi_velocity_1e5_m_per_s": 11.4, "resistivity_times_mean_free_path_1e-16_ohm_m2": 13.1, "lowest_plasma_frequency_eV": 6.02, "highest_plasma_frequency_eV": 7.7, "resistivity_times_mean_free_path_along_best_axis_1e-16_ohm_m2": 10.4, "resistivity_times_mean_free_path_along_worst_axis_1e-16_ohm_m2": 16.0}, "ground_state": {"method": "r²SCAN", "program": "dft", "energy_above_hull_meV_per_atom": 31, "magnetic_order": "none"}, "notes_on_the_results": {"notes": ["The plasma frequency is 7.70 eV along a, 6.20 along b and 6.02 along c, with a root mean square of 6.68. On their own k-mesh, these sums have 0.21 states per eV and atom at the Fermi level.", "The resistivity times λ is 10.4 × 10⁻¹⁶ Ω m² along a, 14.1 along b and 16.0 along c, with a harmonic mean of 13.1.", "The remaining notes are on the crystal's structure and ground state.", "The crystal's relaxation moved far from the starting structure."]}, "run_times": {"this_property": ["r²SCAN single point with band energies, 8 runs (11 atoms, 288 k-points): from 20 s (bands at 98 k-points) to 99 s (bands at 704 k-points) on 16 vCPUs, summing to 6.1 min.", "BoltzTraP2, band interpolation and Boltzmann transport, 4 runs (11 atoms, 5 bands): from 15 s (98 irreducible k-points) to 29 s (1,408 irreducible k-points) on 4 vCPUs (AMD EPYC), summing to 76 s.", "Together these used 1.7 vCPU-hours."]}}